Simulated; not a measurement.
{"formula": "Y2PdSi", "space_group": "Amm2", "property": "relaxed structure and formation energy", "method": {"name": "r²SCAN", "program": "dft", "known_error": "On alloys and other crystals with few anions or none in our tests, it missed measured formation enthalpies by 0.05 eV per atom and volumes by 1.5% on average. Its competing phases and elements may have used one too. Put on one zero, their energies agreed within 0.13 meV per atom in nine of ten, but about one magnetic run in fifty ended in another state."}, "notes": ["A learned potential took the relaxation's first steps, and DFT finished it. No distortion of lower symmetry was looked for, except any that an order of spins or orbitals brings, so the crystal may be unstable against one.", "The hull is built from a list of measured and predicted phases of these elements, in the same method. Most of those were relaxed by a learned potential and then loosely by DFT, which in a few left the potential's cell as it was.", "In our tests the cohesive energies of 22 transition metals missed by 0.4 eV per atom on average, and a compound carries its elements' errors in proportion.", "The states at the Fermi level are averaged over about 0.1 eV.", "A label such as Y1 counts that element's sites, in the structure's order.", "The formation energy is relative to hcp Y (ferromagnetic in r²SCAN, unlike the real metal; the moments lower that metal by about 40 meV per Y atom), fcc Pd (ferromagnetic in r²SCAN, unlike the real metal; the moments lower that metal by about 10 meV per Pd atom) and diamond Si."], "values": {"formation_energy_eV_per_atom": -0.897, "energy_above_hull_meV_per_atom": 13, "cohesive_energy_eV_per_atom": 5.15, "band_gap_eV": 0.0, "states_at_fermi_level_per_eV_per_atom": 0.45, "unenhanced_sommerfeld_coefficient_mJ_per_K2_per_mol_of_atoms": 1.05, "density_g_per_cm3": 5.75, "volume_Å3_per_atom": 22.53, "magnetic_order": "none", "dimensions_of_bonding": 3, "is_polar": true, "nearest_neighbours_Å": {"Pd–Si": 2.67, "Y–Si": 2.97, "Y–Pd": 2.98}, "neighbours": {"Y1": "4 Si at 2.97 Å, 3 Pd (2 at 3.03 and 1 at 3.10 Å) and 6 Y (2 at 3.67 and 4 at 3.75 Å)", "Y2": "4 Pd at 2.98 Å, 3 Si (1 at 3.05 and 2 at 3.07 Å) and 6 Y (2 at 3.67 and 4 at 3.75 Å)", "Pd": "2 Si at 2.67 Å (104° apart) and 7 Y (4 at 2.98, 2 at 3.03 and 1 at 3.10 Å)", "Si": "2 Pd at 2.67 Å (104° apart) and 7 Y (4 at 2.97, 1 at 3.05 and 2 at 3.07 Å)"}, "shortest_distances_of_other_pairs_Å": {"Pd–Pd": 3.95, "Si–Si": 3.95}, "lowest_mixture_of_other_formulas": [{"formula": "YPd", "space_group": "Cmcm", "share_of_atoms": 0.5, "formation_energy_eV_per_atom": -0.921, "structure_is_from": "the Materials Project"}, {"formula": "YSi", "space_group": "Cmcm", "share_of_atoms": 0.5, "formation_energy_eV_per_atom": -0.9, "structure_is_from": "the Materials Project"}], "energy_above_that_mixture_meV_per_atom": 13}, "structure": {"cell": {"a": 4.228, "b": 3.949, "c": 10.797}, "sites": [["Y", "2a", 0, 0, 0], ["Y", "2b", 0.5, 0, 0.2784], ["Pd", "2a", 0, 0, 0.7128], ["Si", "2b", 0.5, 0, 0.5612]], "relaxed_in": "r²SCAN", "before_relaxation": {"source": "a calculated one from the Open Quantum Materials Database", "space_group": "Amm2", "cell": {"a": 4.188, "b": 3.991, "c": 10.783}, "sites": [["Y", "2a", 0, 0, 0], ["Y", "2b", 0.5, 0, 0.2813], ["Pd", "2a", 0, 0, 0.7142], ["Si", "2b", 0.5, 0, 0.5623]]}}, "notes_on_the_results": {"notes": ["Learned potentials relaxed some other structures of this formula and put them higher, and DFT didn't calculate them. The nearest is in space group Fm-3m, and is estimated to lie about 135 meV per atom higher.", "The relaxed crystal is itself among the listed phases, one from OQMD.", "No lower state came from starting with parallel spins."]}, "run_times": {"relaxation_and_ground_state": ["The learned potential PET-MAD, first guess at the structure, which DFT may not use (4 atoms): 9 s on 4 vCPUs (AMD EPYC).", "r²SCAN single point, 4 runs (4 atoms): from 7 s (420 k-points, light settings) to 13 s (420 k-points, spin-polarised, light settings) on 4 vCPUs (AMD EPYC), summing to 44 s.", "r²SCAN relaxation (4 atoms, 400 k-points, 6 steps): 19 s on 4 vCPUs (AMD EPYC).", "r²SCAN relaxation (4 atoms, 2,352 k-points, 5 steps): 36 s on 16 vCPUs (AMD EPYC).", "r²SCAN single point with band energies (4 atoms, 480 k-points, bands at 369 k-points): 22 s on 4 vCPUs (AMD EPYC).", "Together these used 16 vCPU-minutes."]}}